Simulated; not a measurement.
{"material": "Fm-3m Ba₂MgWO₆(110) on Immm CsS(011)", "family": "junctions of semiconductors and insulators", "design": {"substrate": "CsS", "film": "Ba2MgWO6", "fit": 1}, "method": "One abrupt interface between two stoichiometric slabs in vacuum, at 0 K, with the film strained to the substrate. Indices are on the axes of each space group's standard setting. Each crystal was relaxed beforehand in r²SCAN+rVV10 in VASP. The learned potential PET-MAD ranked its faces and endings, and with D3 chose the arrangement, and but for magnetic metals and some other magnets set the film's thinning and inner displacements and each slab's far face, which DFT holds as they are. r²SCAN+rVV10 in our DFT code (PAW, 480 eV, dipole correction) relaxed up to 6 Å on each side of the interface, and the same atoms of each slab alone, for up to three pairs of endings. The values are those of the pair with the highest work of separation less the cost of its two cuts, which is the potential's less what the bare slabs gain in DFT. Band edges are those of the unstrained bulk crystals in HSE06, plus any spin–orbit shift from r²SCAN in VASP, lined up by the atoms' potentials in each slab's middle, and followed to the interface along any field there.", "check_against_measurements": {"summary": "The valence offsets were compared with published measurements on 103 pairs, whatever face was measured, and the conduction offsets on 40, many of them derived from measured gaps. They were 0.91 and 0.93 eV off (root mean square). Half of the valence offsets were within 0.38 eV, but 19 missed by over 1 eV, and the worst by 3.9 eV. Sorted afterwards, those with a face that is said to be made neutral by a partly filled plane, or with a warning of a field, did no better than predicting no change, and those with a gap of over 6 eV were about 1.2 eV off. The work and the dipole are unchecked. About a fifth of the library was added after this comparison: most of its magnets, ordered alloys and semimetals, every crystal of over 24 atoms, and those with Pr, Nd or a noble gas.", "properties": {"valence offset": {"bar": "missed, with a mean error in a change of 0.92 eV, against a bar of 0.35 and 1.76 for predicting no change", "least_change_taken_as_resolved": "0.95 eV"}, "conduction offset": {"bar": "missed, with a mean error in a change of 0.70 eV, against a bar of 0.35 and 1.42 for predicting no change", "least_change_taken_as_resolved": "0.95 eV"}}}, "known_limit": "Our DFT code often warns that a k-mesh, which is shifted off Γ, lacks the crystal's symmetry. For 107 bulk crystals with that warning, the HSE06 gaps were within 0.1 eV of VASP's. Its effect on the slabs is untested.", "warnings": ["Nothing tests how far the two crystals would react in time, or whether this interface could be grown. Other faces, endings or oxygen contents can give very different values."], "caution": "Some of these results are doubtful; see the notes after them.", "substrate": {"formula": "CsS", "space_group": "Immm", "lattice_lengths_A": [5.132, 7.331, 8.886], "face": "(011)", "cells_in_the_ending": 1, "outer_planes_before_relaxing": "Cs, S at 0.5 Å, S at 2.1 Å, Cs at 2.7 Å", "on_the_relaxed_bare_face": "each element's outermost atom lies at a depth of 0.0 Å for Cs and 0.5 Å for S", "hse06_gap_eV": 2.7, "r2scan_rvv10_gap_without_spin_orbit_coupling_eV": 1.91, "spin_orbit_coupling_included": true, "bare_ionisation_energy_eV": 3.36, "bare_electron_affinity_eV": 0.66}, "film": {"formula": "Ba2MgWO6", "space_group": "Fm-3m", "lattice_lengths_A": [8.076, 8.076, 8.076], "face": "(110)", "cells_in_the_ending": 1, "outer_planes_before_relaxing": "O₂, Ba₂MgWO₂ at 1.4 Å, O₄ at 2.8 Å (the cut goes through a plane of O₄, and leaves it partly filled, with O₂)", "on_the_relaxed_bare_face": "each element's outermost atom lies at a depth of 0.0 Å for O, 1.1 Å for W, 1.3 Å for Ba and 1.7 Å for Mg", "note": "The lattice lengths are the unstrained crystal's, and the bare levels the strained film's.", "hse06_gap_eV": 4.29, "r2scan_rvv10_gap_without_spin_orbit_coupling_eV": 3.31, "spin_orbit_coupling_included": true, "bare_ionisation_energy_eV": 7.15, "bare_electron_affinity_eV": 2.86}, "fit": "2 cells of Ba₂MgWO₆(110) on 3 of CsS(011), with [1-12] along [31-1], in 88.7 Å² and 188 atoms; the film is strained by +0.9% and −4.7% in the plane and +1.8% along its normal", "values": {"valence_offset_eV": -2.4, "conduction_offset_eV": -0.81, "work_of_separation_J_per_m2": 0.41, "shortest_distance_across_A": 2.73, "interface_dipole_eV": 1.39, "alignment": "staggered (type II), with the lower conduction edge in Ba₂MgWO₆ and the higher valence edge in CsS"}, "standard_errors": {}, "definitions": {"valence_offset_eV": "The film's valence edge less the substrate's.", "conduction_offset_eV": "The film's conduction edge less the substrate's.", "work_of_separation_J_per_m2": "The energy to part the interface into two relaxed slabs, with the film still strained.", "shortest_distance_across_A": "The shortest distance between an atom of the substrate and one of the film.", "interface_dipole_eV": "How far joining raises the film's levels against the substrate's, from where a common vacuum level puts them."}, "search": ["the learned potential PET-MAD, with D3's dispersion, relaxed 32 placings, and has a work of separation of 0.46 J/m² for this one", "CsS ends, before relaxing and in one cell of its face, in Cs, S at 0.5 Å, S at 2.1 Å, Cs at 2.7 Å", "Ba₂MgWO₆ ends, before relaxing and in one cell of its face, in O₂, Ba₂MgWO₂ at 1.4 Å, O₄ at 2.8 Å (the cut goes through a plane of O₄, and leaves it partly filled, with O₂)"], "other_endings": [], "bonding": "shortest distance across 2.73 Å (O–Cs, the film's atom first); contacts within 1.17 times their covalent radii and 0.7 Å of both atoms' shortest: O–Cs 9.0 per nm² at 2.73–3.36 Å, Ba–S 2.3 per nm² at 3.27–3.28 Å, W–Cs 2.3 per nm² at 3.81–3.82 Å", "structure": {"cell_A": [[-7.698, -5.76, 0.0], [7.698, -5.76, 0.0], [0.0, 0.0, 56.0]], "symbols": "Cs S S Cs Cs S S Cs Cs S S Cs Cs S S Cs Cs S S Cs Cs S S Cs Cs S S Cs Cs S S Cs Cs S S Cs Cs S S Cs Cs S S Cs Cs S S Cs O O Ba Ba Mg W O O O O O O Ba Ba Mg W O O O O O O Ba Ba Mg W O O O O O O Ba Ba Mg W O O O O O O Ba Ba Mg W O O O O O O Ba Ba Mg W O O O O O O Ba Ba Mg W O O O O O O Ba Ba Mg W O O O O O O Ba Ba Mg W O O O O O O Ba Ba Mg W O O O O O O Ba Ba Mg W O O O O O O Ba Ba Mg W O O O O O O Ba Ba Mg W O O O O O O Ba Ba Mg W O O O O", "substrate_atoms": 48, "positions_from_the_learned_potential_A": [[-2.57, -3.21, 7.2], [-0.01, -5.46, 7.7], [-0.01, -4.13, 9.35], [-0.01, -0.65, 9.85], [0.0, -4.29, 12.84], [0.0, -0.81, 13.36], [-2.57, -5.23, 14.99], [5.13, -7.52, 15.51], [-2.57, -5.38, 18.5], [5.13, -7.67, 19.02], [5.13, -6.33, 20.64], [0.0, -2.85, 21.16], [5.16, -6.81, 24.56], [0.25, -3.15, 24.84], [0.3, -1.99, 26.62], [-2.55, -4.37, 26.34], [2.56, -3.21, 7.2], [5.12, -5.46, 7.7], [5.12, -4.13, 9.35], [-2.57, -6.41, 9.85], [5.13, -4.29, 12.84], [-2.57, -6.57, 13.36], [2.57, -5.23, 14.99], [-5.13, -7.52, 15.51], [2.57, -5.38, 18.5], [-5.13, -7.67, 19.02], [-5.13, -6.33, 20.64], [-2.57, -8.61, 21.16], [-5.17, -6.59, 24.14], [-2.55, -9.13, 24.36], [-2.54, -7.65, 25.84], [2.95, -4.26, 26.81], [-0.0, -8.97, 7.2], [-5.14, -5.46, 7.7], [-5.14, -4.13, 9.35], [2.56, -6.41, 9.85], [-5.13, -4.29, 12.84], [2.57, -6.57, 13.36], [0.0, -10.99, 14.99], [0.0, -7.52, 15.51], [-0.0, -11.14, 18.5], [-0.0, -7.67, 19.02], [0.0, -6.33, 20.64], [2.57, -8.61, 21.16], [0.08, -6.59, 24.15], [2.36, -8.9, 24.84], [2.33, -7.76, 26.63], [-0.32, -10.02, 26.79], [5.17, -6.09, 48.8], [-2.5, -3.24, 48.8], [-0.72, -1.78, 47.49], [3.4, -7.55, 47.49], [1.34, -4.66, 47.15], [-2.51, -4.66, 47.71], [-4.47, -4.64, 47.56], [-0.56, -4.69, 47.55], [-2.5, -3.28, 46.13], [5.17, -6.04, 46.13], [1.31, -3.11, 45.99], [-6.34, -6.22, 45.99], [-4.35, -4.66, 44.63], [-0.67, -4.66, 44.63], [5.19, -7.54, 44.64], [1.34, -1.78, 44.56], [-0.55, -1.74, 44.58], [3.22, -7.59, 44.59], [-6.32, -6.18, 43.22], [1.29, -3.14, 43.22], [5.13, -6.02, 43.06], [-2.46, -3.3, 43.07], [-0.59, -1.78, 41.69], [3.26, -7.55, 41.69], [1.34, -4.66, 41.69], [-2.51, -4.66, 41.69], [-4.4, -4.59, 41.69], [-0.63, -4.74, 41.69], [-2.47, -3.3, 40.31], [5.14, -6.02, 40.31], [1.28, -3.14, 40.16], [-6.31, -6.18, 40.16], [-4.44, -4.66, 38.78], [-0.59, -4.67, 38.78], [5.18, -7.54, 38.78], [1.34, -1.78, 38.78], [-0.55, -1.71, 38.78], [3.22, -7.62, 38.78], [-6.32, -6.18, 37.41], [1.29, -3.14, 37.41], [5.13, -6.02, 37.26], [-2.46, -3.3, 37.26], [-0.59, -1.78, 35.88], [3.26, -7.55, 35.88], [1.34, -4.66, 35.88], [-2.51, -4.66, 35.88], [-4.4, -4.59, 35.88], [-0.63, -4.74, 35.88], [-2.47, -3.3, 34.5], [5.14, -6.02, 34.5], [1.32, -3.16, 34.31], [-6.34, -6.17, 34.32], [-4.37, -4.65, 32.98], [-0.65, -4.66, 32.98], [5.19, -7.55, 32.91], [1.33, -1.78, 32.99], [-0.55, -1.75, 32.96], [3.22, -7.56, 32.96], [-6.36, -6.21, 31.56], [1.33, -3.1, 31.55], [5.18, -6.04, 31.37], [-2.5, -3.31, 31.46], [-0.67, -1.8, 29.93], [3.35, -7.56, 29.93], [1.33, -4.66, 30.42], [-2.51, -4.67, 29.97], [-4.46, -4.67, 30.03], [-0.56, -4.69, 30.03], [-2.51, -3.24, 28.84], [5.17, -6.01, 28.66], [-2.53, -6.09, 48.8], [-2.5, -9.0, 48.8], [-0.72, -7.54, 47.49], [-4.3, -7.55, 47.49], [1.34, -10.42, 47.15], [5.19, -4.66, 47.71], [3.23, -4.64, 47.56], [-0.56, -10.45, 47.55], [-2.5, -9.04, 46.13], [-2.53, -6.04, 46.13], [1.31, -8.87, 45.99], [1.36, -6.22, 45.99], [3.35, -4.66, 44.63], [-0.67, -10.42, 44.63], [-2.51, -7.54, 44.64], [1.34, -7.54, 44.56], [-0.55, -7.5, 44.58], [-4.48, -7.59, 44.59], [1.38, -6.18, 43.22], [1.29, -8.9, 43.22], [-2.56, -6.02, 43.06], [-2.46, -9.06, 43.07], [-0.59, -7.54, 41.69], [-4.44, -7.55, 41.69], [1.34, -10.42, 41.69], [5.18, -4.66, 41.69], [3.3, -4.59, 41.69], [-0.63, -10.5, 41.69], [-2.47, -9.06, 40.31], [-2.56, -6.02, 40.31], [1.28, -8.9, 40.16], [1.38, -6.18, 40.16], [3.26, -4.66, 38.78], [-0.59, -10.43, 38.78], [-2.51, -7.54, 38.78], [1.34, -7.54, 38.78], [-0.55, -7.47, 38.78], [-4.48, -7.62, 38.78], [1.38, -6.18, 37.41], [1.29, -8.9, 37.41], [-2.56, -6.02, 37.26], [-2.46, -9.06, 37.26], [-0.59, -7.54, 35.88], [-4.44, -7.55, 35.88], [1.34, -10.42, 35.88], [5.18, -4.66, 35.88], [3.3, -4.59, 35.88], [-0.63, -10.5, 35.88], [-2.47, -9.06, 34.5], [-2.56, -6.02, 34.5], [1.31, -8.92, 34.31], [1.36, -6.17, 34.32], [3.33, -4.66, 32.96], [-0.66, -10.43, 32.96], [-2.51, -7.55, 32.95], [1.34, -7.54, 32.99], [-0.54, -7.52, 32.95], [-4.48, -7.57, 32.95], [1.36, -6.21, 31.56], [1.32, -8.86, 31.55], [-2.52, -6.05, 31.45], [-2.51, -9.07, 31.43], [-0.7, -7.53, 30.06], [-4.32, -7.53, 30.06], [1.34, -10.42, 30.42], [5.19, -4.68, 29.9], [3.21, -4.65, 29.94], [-0.54, -10.43, 29.94], [-2.51, -9.0, 28.79], [-2.52, -6.03, 28.77]], "relaxed_positions_A": [[-2.57, -3.21, 7.2], [-0.01, -5.46, 7.7], [-0.01, -4.13, 9.35], [-0.01, -0.65, 9.85], [0.0, -4.29, 12.84], [0.0, -0.81, 13.36], [-2.57, -5.23, 14.99], [5.13, -7.52, 15.51], [-2.57, -5.38, 18.5], [5.13, -7.67, 19.02], [5.13, -6.33, 20.64], [0.0, -2.85, 21.16], [5.17, -6.75, 24.53], [0.3, -3.04, 24.94], [0.39, -2.0, 26.79], [-2.53, -4.33, 26.3], [2.56, -3.21, 7.2], [5.12, -5.46, 7.7], [5.12, -4.13, 9.35], [-2.57, -6.41, 9.85], [5.13, -4.29, 12.84], [-2.57, -6.57, 13.36], [2.57, -5.23, 14.99], [-5.13, -7.52, 15.51], [2.57, -5.38, 18.5], [-5.13, -7.67, 19.02], [-5.13, -6.33, 20.64], [-2.57, -8.61, 21.16], [-5.13, -6.51, 24.15], [-2.53, -9.05, 24.35], [-2.53, -7.62, 25.89], [3.01, -4.28, 26.75], [-0.0, -8.97, 7.2], [-5.14, -5.46, 7.7], [-5.14, -4.13, 9.35], [2.56, -6.41, 9.85], [-5.13, -4.29, 12.84], [2.57, -6.57, 13.36], [0.0, -10.99, 14.99], [0.0, -7.52, 15.51], [0.0, -11.14, 18.5], [0.0, -7.67, 19.02], [0.0, -6.33, 20.64], [2.57, -8.61, 21.16], [0.06, -6.51, 24.15], [2.33, -8.79, 24.95], [2.25, -7.76, 26.8], [-0.37, -10.04, 26.74], [5.17, -6.09, 48.77], [-2.5, -3.24, 48.77], [-0.72, -1.78, 47.46], [3.39, -7.55, 47.46], [1.33, -4.66, 47.12], [-2.51, -4.66, 47.68], [-4.47, -4.64, 47.53], [-0.56, -4.69, 47.52], [-2.5, -3.28, 46.1], [5.17, -6.04, 46.1], [1.31, -3.11, 45.95], [-6.34, -6.21, 45.96], [-4.35, -4.66, 44.6], [-0.67, -4.66, 44.59], [5.18, -7.54, 44.61], [1.33, -1.78, 44.53], [-0.55, -1.74, 44.55], [3.22, -7.59, 44.55], [-6.32, -6.18, 43.19], [1.29, -3.14, 43.18], [5.13, -6.02, 43.03], [-2.47, -3.3, 43.03], [-0.59, -1.78, 41.66], [3.25, -7.54, 41.66], [1.33, -4.66, 41.66], [-2.52, -4.66, 41.66], [-4.4, -4.59, 41.65], [-0.63, -4.74, 41.66], [-2.47, -3.3, 40.28], [5.13, -6.02, 40.28], [1.28, -3.14, 40.13], [-6.32, -6.18, 40.13], [-4.44, -4.66, 38.75], [-0.59, -4.66, 38.75], [5.18, -7.54, 38.75], [1.33, -1.78, 38.75], [-0.55, -1.71, 38.75], [3.22, -7.62, 38.75], [-6.32, -6.18, 37.38], [1.29, -3.14, 37.37], [5.13, -6.02, 37.22], [-2.47, -3.3, 37.22], [-0.59, -1.78, 35.85], [3.25, -7.54, 35.85], [1.33, -4.66, 35.85], [-2.52, -4.66, 35.85], [-4.4, -4.59, 35.84], [-0.63, -4.74, 35.85], [-2.47, -3.3, 34.47], [5.13, -6.02, 34.47], [1.31, -3.16, 34.29], [-6.34, -6.17, 34.3], [-4.37, -4.66, 32.92], [-0.66, -4.66, 32.92], [5.18, -7.55, 32.86], [1.33, -1.78, 32.96], [-0.55, -1.75, 32.95], [3.22, -7.57, 32.95], [-6.36, -6.2, 31.54], [1.32, -3.11, 31.53], [5.17, -6.04, 31.36], [-2.51, -3.31, 31.44], [-0.66, -1.8, 29.88], [3.32, -7.56, 29.89], [1.33, -4.66, 30.38], [-2.52, -4.67, 29.93], [-4.47, -4.67, 30.01], [-0.56, -4.69, 30.01], [-2.51, -3.24, 28.81], [5.17, -6.01, 28.64], [-2.53, -6.09, 48.77], [-2.5, -9.0, 48.77], [-0.72, -7.54, 47.46], [-4.3, -7.55, 47.46], [1.33, -10.42, 47.12], [5.18, -4.66, 47.68], [3.23, -4.64, 47.53], [-0.56, -10.45, 47.52], [-2.5, -9.04, 46.1], [-2.53, -6.04, 46.1], [1.31, -8.87, 45.95], [1.36, -6.21, 45.96], [3.34, -4.66, 44.6], [-0.67, -10.42, 44.59], [-2.52, -7.54, 44.61], [1.33, -7.54, 44.53], [-0.55, -7.5, 44.55], [-4.48, -7.59, 44.55], [1.38, -6.18, 43.19], [1.29, -8.9, 43.18], [-2.57, -6.02, 43.03], [-2.47, -9.06, 43.03], [-0.59, -7.54, 41.66], [-4.44, -7.54, 41.66], [1.33, -10.42, 41.66], [5.18, -4.66, 41.66], [3.3, -4.59, 41.65], [-0.63, -10.5, 41.66], [-2.47, -9.06, 40.28], [-2.56, -6.02, 40.28], [1.28, -8.9, 40.13], [1.38, -6.18, 40.13], [3.26, -4.66, 38.75], [-0.59, -10.42, 38.75], [-2.52, -7.54, 38.75], [1.33, -7.54, 38.75], [-0.55, -7.47, 38.75], [-4.48, -7.62, 38.75], [1.38, -6.18, 37.38], [1.29, -8.9, 37.37], [-2.57, -6.02, 37.22], [-2.47, -9.06, 37.22], [-0.59, -7.54, 35.85], [-4.44, -7.54, 35.85], [1.33, -10.42, 35.85], [5.18, -4.66, 35.85], [3.3, -4.59, 35.84], [-0.63, -10.5, 35.85], [-2.47, -9.06, 34.47], [-2.56, -6.02, 34.47], [1.31, -8.92, 34.29], [1.36, -6.17, 34.3], [3.33, -4.66, 32.91], [-0.66, -10.43, 32.91], [-2.52, -7.55, 32.89], [1.34, -7.54, 32.96], [-0.55, -7.51, 32.94], [-4.48, -7.57, 32.94], [1.36, -6.2, 31.54], [1.31, -8.87, 31.53], [-2.52, -6.05, 31.42], [-2.51, -9.06, 31.41], [-0.69, -7.53, 29.99], [-4.34, -7.53, 29.99], [1.34, -10.42, 30.38], [5.18, -4.68, 29.87], [3.21, -4.66, 29.93], [-0.55, -10.44, 29.92], [-2.51, -9.0, 28.77], [-2.52, -6.02, 28.73]], "largest_force_eV_per_A": 0.037}, "notes_on_the_results": {"warnings": ["Ba₂MgWO₆'s bare levels, and so the dipole, are those of its partly filled plane, and may be far from a real surface's. So may the line-up, where the crystals hardly bond.", "The calculated cell of CsS differs in shape from its measured one by over 5%, so the fit and the strains may not be the real crystal's."]}, "run_times": ["structure search with the learned potential PET-MAD and D3 (188 atoms): 452 s on 16 vCPUs (Intel Xeon).", "r²SCAN+rVV10 potentials and edges of a bulk crystal in our DFT code, 2 runs (4 to 10 atoms): 5 to 14 s each on 16 vCPUs (AMD EPYC).", "HSE06 band edges of a bulk crystal in our DFT code, 2 runs (4 to 10 atoms): 7 to 14 s each on 16 vCPUs (AMD EPYC).", "r²SCAN+rVV10 relaxation of a slab in our DFT code, 3 runs (48 to 188 atoms): 48 to 1,040 s each on 16 vCPUs (AMD EPYC, Intel Xeon).", "r²SCAN+rVV10 single point of a slab in our DFT code, 3 runs (48 to 188 atoms): 16 to 248 s each on 16 vCPUs (AMD EPYC, Intel Xeon)."]}